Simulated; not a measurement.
{"formula": "BiIn2Se4I", "space_group": "Pnma", "property": "lattice thermal conductivity", "of": {"temperature_K": 300}, "method": {"name": "the phonons' Boltzmann equation with three-phonon, four-phonon and isotope scattering, and wave-like tunnelling between branches, on forces from r²SCAN+rVV10", "program": "The DFT code, phono3py 4.13 and FourPhonon 1.3, with our own scripts for the force constants", "known_error": "In our test of r²SCAN+rVV10 near 300 K on 14 crystals of layers or chains, and none of molecules, it was typically a factor of 1.4 from the measured value, and mostly too high."}, "notes": ["The crystal is taken as perfectly ordered, and any mixing of its elements on one kind of site, as in a solid solution, would usually lower the conductivity, and greatly if their masses differ widely.", "The conductivity is a mean over directions, for the perfect lattice as it is at 0 K, whether or not that survives to this temperature.", "The force constants were fitted to the forces in 46 randomly displaced supercells, with Born charges found by perturbation theory with r²SCAN.", "The strongest bonds set the cubic forces' share, which says little of a loosely held atom.", "The carriers' medians are weighted by the heat that each mode carries, and that of the free path needn't be the product of the other two. These medians follow whichever modes still carry the heat, so more scattering can raise them.", "Branches are counted from the lowest at each wavevector.", "The phonons' mesh has 195 wavevectors, and a listed mode's share of the heat is that of all its equivalent wavevectors together. The modes nearest Γ also stand for the longer waves that the mesh misses, so their shares, and those of the lowest frequencies, depend on the mesh.", "Tunnelling between branches is in the conductivity, and is left out of the shares of the heat and of the medians.", "An element's sites are numbered in the order in which the structure lists them.", "Wavevectors q are in the reciprocal axes of the conventional cell.", "The vibrations are calculated without spin–orbit coupling, which can shift them with such heavy atoms.", "The remaining notes are on the crystal's structure and ground state.", "Without spin–orbit coupling, the gap in r²SCAN+rVV10 of a compound of Pb, Bi or Po can be far wider than the real one, as it is in PbTe and Bi₂Te₃.", "With spin–orbit coupling a gap in r²SCAN+rVV10 is usually too narrow, so it needn't be nearer the real one than the gap without."], "caution": "Some of these results are doubtful; see the notes after them.", "values": {"conductivity_W_per_m_K": 0.67, "conductivity_by_axis_W_per_m_K": {"a": null, "b": 1.3, "c": null}, "isotopically_pure_conductivity_W_per_m_K": 0.67, "conductivity_in_100_nm_grains_W_per_m_K": 0.57, "frequency_below_which_heat_is_carried_in_100_nm_grains_cm-1": {"50%": 29, "90%": 73}, "percent_of_heat_by_the_lowest_three_branches_in_100_nm_grains": 40, "lattice_thermal_diffusivity_mm2_per_s": 0.49, "isochoric_heat_capacity_MJ_per_m3_K": 1.36, "heat_carriers": {"median_free_path_nm": 11, "median_speed_km_per_s": 1.2, "median_lifetime_ps": 9.8, "percent_of_heat_capacity_that_carries_half_the_heat": 1.3}, "frequency_below_which_heat_is_carried_cm-1": {"50%": 24, "90%": 67}, "percent_of_heat_by_frequency_cm-1": {"0 to 20": 36, "20 to 40": 35, "40 to 60": 15, "60 to 80": 6, "80 to 100": 2, "100 to 120": 1, "over 120": 4}, "percent_of_heat_by_branch": {"1": 16, "2": 18, "3": 13, "4": 4, "5": 7, "6": 3, "7 to 96": 38}, "modes_that_carry_the_most_heat": [{"branch": 3, "at": "q = (0, 1/13, 0)", "equivalent_wavevectors": 2, "frequency_cm-1": 20, "speed_km_per_s": 2.9, "lifetime_ps": 20, "percent_of_heat": 3.0}, {"branch": 3, "at": "q = (1/5, 1/13, 0)", "equivalent_wavevectors": 4, "frequency_cm-1": 21, "speed_km_per_s": 2.6, "lifetime_ps": 14, "percent_of_heat": 2.6}, {"branch": 2, "at": "q = (0, 0, 1/3)", "equivalent_wavevectors": 2, "frequency_cm-1": 9, "speed_km_per_s": 1.3, "lifetime_ps": 67, "percent_of_heat": 2.2}, {"branch": 5, "at": "q = (1/5, 1/13, 1/3)", "equivalent_wavevectors": 8, "frequency_cm-1": 24, "speed_km_per_s": 1.8, "lifetime_ps": 13, "percent_of_heat": 2.2}, {"branch": 5, "at": "q = (0, 1/13, 1/3)", "equivalent_wavevectors": 4, "frequency_cm-1": 23, "speed_km_per_s": 2.3, "lifetime_ps": 14, "percent_of_heat": 2.1}, {"branch": 2, "at": "q = (1/5, 0, 1/3)", "equivalent_wavevectors": 4, "frequency_cm-1": 12, "speed_km_per_s": 1.4, "lifetime_ps": 37, "percent_of_heat": 2.0}, {"branch": 1, "at": "q = (1/5, 1/13, 1/3)", "equivalent_wavevectors": 8, "frequency_cm-1": 14, "speed_km_per_s": 1.4, "lifetime_ps": 21, "percent_of_heat": 2.0}, {"branch": 2, "at": "q = (1/5, 1/13, 0)", "equivalent_wavevectors": 4, "frequency_cm-1": 12, "speed_km_per_s": 1.5, "lifetime_ps": 32, "percent_of_heat": 1.9}], "heat_capacity_weighted_anharmonic_linewidth_percent_of_frequency": 4.3, "cubic_forces_at_classical_thermal_displacements_percent_of_harmonic": 19, "four_phonon_percent_of_heat_carrying_phonons_scattering": 15, "tunnelling_percent_of_conductivity": 20}, "structure": {"cell": {"a": 13.706, "b": 4.102, "c": 16.82}, "sites": [["Bi", "4c", 0.0392, 0.25, 0.1116], ["In", "4c", 0.243, 0.25, 0.4981], ["In", "4c", 0.3929, 0.25, 0.8624], ["Se", "4c", 0.1074, 0.25, 0.9601], ["Se", "4c", 0.2204, 0.25, 0.3348], ["Se", "4c", 0.3236, 0.25, 0.6426], ["Se", "4c", 0.3854, 0.25, 0.0176], ["I", "4c", 0.0625, 0.25, 0.7226]], "relaxed_in": "r²SCAN+rVV10", "starting_structure": "a calculated one from the Materials Project"}, "ground_state": {"method": "r²SCAN+rVV10", "program": "dft", "energy_above_hull_meV_per_atom": 0, "magnetic_order": "none"}, "notes_on_the_results": {"notes": ["The lowest value by direction isn't settled, since much of it is tunnelling between modes, which this method overestimates across weakly bound layers or chains. So only the highest counts as a value. The middle principal value, 0.37, may be too high, since 31% of it is tunnelling between modes, which this method overestimates across weakly bound chains or molecules.", "The conductivity would be 17% higher without four-phonon scattering, and 2% lower in the relaxation-time approximation.", "Our own correction for the longest sound waves, which phono3py's mesh samples poorly, gives 10% of the conductivity.", "The grains' walls are taken to scatter every phonon. The conductivity in grains includes 0.13 W/(m K) of tunnelling, which was calculated again with the walls' scattering added to the modes' widths.", "Tunnelling isn't calculated again for the mean values without four-phonon scattering and with one isotope of each element, but is held at 0.13 W/(m K).", "By the fitted force constants, the lowest optical mode at Γ is 19 cm⁻¹, moving the atoms mostly along b, with 36% of its kinetic energy on Se (10% on Se4), 35% on Bi and 28% on In (16% on In1 and 12% on In2); and the lowest mode of the waves that double the cell, at q = (0, 0, 1/2), is 13 cm⁻¹, moving the atoms mostly along b, with 35% of its kinetic energy on Se, 28% on Bi, 26% on In (14% on In1 and 12% on In2) and 11% on I. Under 40 cm⁻¹ the fit can be off by tens of cm⁻¹, and can hide a weak instability. A mode can be low because its atoms are heavy, so these shares needn't show which atom is held most loosely.", "At 300 K its phonons are strongly damped. Heat then also shifts their frequencies, which is left out, and can change the value by a third or more.", "A separate calculation of its harmonic spectrum, by frozen waves, found no imaginary mode at its own wavevectors.", "The remaining notes are on the crystal's structure and ground state.", "The ground state's band edges weren't searched for again with spin–orbit coupling, so its gap with that may be too wide."]}, "run_times": {"this_property": ["Drawing of randomly displaced supercells: 2 s on 4 vCPUs (Intel Xeon).", "r²SCAN+rVV10 single point, 50 runs: from 12 s (128 atoms, 1 k-point) to 5.1 min (160 atoms, 2×2×2 k-mesh) on 16 vCPUs, summing to 66 min.", "r²SCAN DFPT permittivity and Born charges with their ground state (32 atoms, 20 k-points, 90-point k-mesh for the density and further k-points of its own for the field's response): 7.5 min on 16 vCPUs (Intel Xeon).", "phono3py and FourPhonon, phonon Boltzmann transport with three-phonon scattering and randomly sampled four-phonon processes, after a fit of force constants to given forces (32 atoms, 195 three-phonon q-points): 7.2 min on 16 vCPUs (AMD EPYC).", "Together these used 21 vCPU-hours."]}}